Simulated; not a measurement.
{"formula": "FeIr5", "space_group": "P2/m", "property": "relaxed structure and formation energy", "method": {"name": "r²SCAN", "program": "dft", "known_error": "On magnetic metals in our tests, it missed measured formation enthalpies by 0.08 eV per atom and volumes by 2% on average. Its competing phases and elements may have used one too. Put on one zero, their energies agreed within 0.13 meV per atom in nine of ten, but about one magnetic run in fifty ended in another state."}, "notes": ["A learned potential took the relaxation's first steps, and DFT finished it. No distortion of lower symmetry was looked for, except any that an order of spins or orbitals brings, so the crystal may be unstable against one.", "The values with spin–orbit coupling rest on a further run, with no atom moved and the spins started along c. All the others leave it out.", "The hull is built from a list of measured and predicted phases of these elements, in the same method. Most of those were relaxed by a learned potential and then loosely by DFT, which in a few left the potential's cell as it was.", "In our tests the cohesive energies of 22 transition metals missed by 0.4 eV per atom on average, and a compound carries its elements' errors in proportion.", "The states at the Fermi level are averaged over about 0.1 eV.", "A label such as Ir1 counts that element's sites, in the structure's order.", "The formation energy is relative to ferromagnetic bcc Fe and fcc Ir.", "r²SCAN puts the magnetic metals Cr, Fe and Co too low in energy beside many of their compounds, so one that has been made can seem unstable, most of all where that element is among its competing phases. In our tests, the formation energies of CoSb, Co₂P, Zr₂Co, HfCo₂, FeGe, FeSi and Cr₃Si lay about 0.1 to 0.2 eV per atom above measured ones, but those of Pt's alloys with Cr or Fe (CrPt₃, FePt, FePt₃ and Fe₃Pt) lay about as far below.", "r²SCAN can give a metal moments that are too large, or that the real one lacks, and can choose the wrong order."], "structure": {"cell": {"a": 4.665, "b": 2.71, "c": 6.617, "beta": 90.54}, "sites": [["Fe", "1a", 0, 0, 0], ["Ir", "1e", 0.5, 0.5, 0], ["Ir", "2m", 0.3353, 0, 0.6701], ["Ir", "2n", 0.1638, 0.5, 0.3287]], "relaxed_in": "r²SCAN", "before_relaxation": {"source": "a calculated one from the Alexandria database", "space_group": "P2/m", "cell": {"a": 4.701, "b": 2.727, "c": 6.646, "beta": 90.5}, "sites": [["Fe", "1a", 0, 0, 0], ["Ir", "1e", 0.5, 0.5, 0], ["Ir", "2m", 0.3327, 0, 0.6698], ["Ir", "2n", 0.1634, 0.5, 0.3268]]}}, "values": {"formation_energy_eV_per_atom": -0.069, "energy_above_hull_meV_per_atom": 17, "cohesive_energy_eV_per_atom": 6.78, "band_gap_eV": 0.0, "states_at_fermi_level_per_eV_per_atom": 0.77, "unenhanced_sommerfeld_coefficient_mJ_per_K2_per_mol_of_atoms": 1.81, "density_g_per_cm3": 20.19, "volume_Å3_per_atom": 13.94, "magnetic_order": "antiferromagnetic", "kind_of_order_is_decided_in_this_method": true, "net_moment_μB_per_formula_unit": 0.0, "formation_energy_with_spin_orbit_eV_per_atom": -0.075, "band_gap_with_spin_orbit_eV": 0.0, "states_at_fermi_level_with_spin_orbit_per_eV_per_atom": 0.76, "dimensions_of_bonding": 3, "is_polar": false, "nearest_neighbours_Å": {"Fe–Ir": 2.67, "Ir–Ir": 2.68}, "neighbours": {"Fe": "10 Ir (4 at 2.67 and 6 at 2.70 Å) and 2 Fe at 2.71 Å [cuboctahedron]", "Ir1": "8 Ir (4 at 2.68, 2 at 2.69 and 2 at 2.71 Å) and 4 Fe at 2.70 Å [cuboctahedron]", "Ir2": "11 Ir at 2.68 to 2.75 Å and 1 Fe at 2.70 Å [cuboctahedron]", "Ir3": "2 Fe at 2.67 Å and 10 Ir at 2.69 to 2.75 Å [cuboctahedron]"}, "lowest_mixture_of_other_formulas": [{"formula": "FeIr7", "space_group": "Fm-3m", "share_of_atoms": 0.889, "formation_energy_eV_per_atom": -0.071, "structure_is_from": "Alexandria"}, {"formula": "FeIr", "space_group": "Pm-3m", "share_of_atoms": 0.111, "formation_energy_eV_per_atom": -0.2, "structure_is_by_analogy": true}], "energy_above_that_mixture_meV_per_atom": 17}, "notes_on_the_results": {"notes": ["Another structure of this formula, one from Alexandria in space group Cmmm, lies 6 meV per atom above the crystal."]}, "run_times": {"relaxation_and_ground_state": ["The learned potential PET-OMat, first guess at the structure, which DFT may not use (6 atoms): 8 s on 4 vCPUs (AMD EPYC).", "r²SCAN single point, 7 runs (6 atoms): from 10 s (120 k-points, spin-polarised) to 30 s (576 k-points, spin-polarised, light settings) on 4 vCPUs (AMD EPYC), summing to 2.5 min.", "r²SCAN single point, 10 runs (spin-polarised): from 9 s (12 atoms, 270 k-points, light settings) to 21 s (12 atoms, 520 k-points) on 16 vCPUs (AMD EPYC), summing to 2.4 min.", "r²SCAN relaxation, 4 runs (spin-polarised): from 14 s (6 atoms, 432 k-points, 6 steps) to 40 s (12 atoms, 520 k-points, 3 steps) on 16 vCPUs (AMD EPYC), summing to 1.9 min.", "r²SCAN single point with band energies (12 atoms, 520 k-points, bands at 360 k-points, spin-polarised): 75 s on 16 vCPUs (AMD EPYC).", "r²SCAN single point with density of states (12 atoms, 120 k-points, 960-point k-mesh for the density of states, spin-polarised): 23 s on 16 vCPUs (AMD EPYC).", "r²SCAN+SOC single point with density of states (12 atoms, 120 k-points, 960-point k-mesh for the density of states): 6.4 min on 16 vCPUs (AMD EPYC).", "Together these used 3.5 vCPU-hours."]}}